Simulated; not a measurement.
{"formula": "Ba4Au3Al", "space_group": "Pmm2", "property": "relaxed structure and formation energy", "method": {"name": "r²SCAN", "program": "dft", "known_error": "On alloys and other crystals with few anions or none in our tests, it missed measured formation enthalpies by 0.05 eV per atom and volumes by 1.5% on average. Its competing phases and elements may have used any of our builds. Put on one zero, their energies agreed within 0.13 meV per atom in nine of ten, but about one magnetic run in fifty ended in another state."}, "notes": ["A learned potential took the relaxation's first steps, and DFT finished it. No distortion of lower symmetry was looked for, except any that an order of spins or orbitals brings, so the crystal may be unstable against one.", "The values with spin–orbit coupling rest on a further run, with no atom moved. All the others leave it out.", "The hull is built from a list of measured and predicted phases of these elements, in the same method. Most of those were relaxed by a learned potential and then loosely by DFT, which in a few left the potential's cell as it was.", "In our tests the cohesive energies of 22 transition metals missed by 0.4 eV per atom on average, and a compound carries its elements' errors in proportion.", "The states at the Fermi level are averaged over about 0.1 eV.", "A label such as Ba1 counts that element's sites, in the structure's order.", "The formation energy is relative to bcc Ba, fcc Au and fcc Al.", "Our list of phases has no other structure of this formula, so none was compared."], "structure": {"cell": {"a": 4.683, "b": 4.838, "c": 12.312}, "sites": [["Ba", "1a", 0, 0, 0], ["Ba", "1b", 0, 0.5, 0.2942], ["Ba", "1c", 0.5, 0, 0.5131], ["Ba", "1d", 0.5, 0.5, 0.7793], ["Au", "1a", 0, 0, 0.7185], ["Au", "1b", 0, 0.5, 0.5712], ["Au", "1c", 0.5, 0, 0.1931], ["Al", "1d", 0.5, 0.5, 0.0964]], "relaxed_in": "r²SCAN", "before_relaxation": {"source": "a calculated one from the Alexandria database", "space_group": "Pmm2", "cell": {"a": 4.734, "b": 4.828, "c": 12.446}, "sites": [["Ba", "1a", 0, 0, 0], ["Ba", "1b", 0, 0.5, 0.2913], ["Ba", "1c", 0.5, 0, 0.511], ["Ba", "1d", 0.5, 0.5, 0.7809], ["Au", "1a", 0, 0, 0.719], ["Au", "1b", 0, 0.5, 0.5696], ["Au", "1c", 0.5, 0, 0.1939], ["Al", "1d", 0.5, 0.5, 0.093]]}}, "values": {"formation_energy_eV_per_atom": -0.617, "energy_above_hull_meV_per_atom": 57, "cohesive_energy_eV_per_atom": 3.37, "band_gap_eV": 0.0, "states_at_fermi_level_per_eV_per_atom": 0.61, "unenhanced_sommerfeld_coefficient_mJ_per_K2_per_mol_of_atoms": 1.44, "density_g_per_cm3": 6.95, "volume_Å3_per_atom": 34.86, "magnetic_order": "none", "formation_energy_with_spin_orbit_eV_per_atom": -0.619, "band_gap_with_spin_orbit_eV": 0.0, "states_at_fermi_level_with_spin_orbit_per_eV_per_atom": 0.65, "dimensions_of_bonding": 3, "is_polar": true, "nearest_neighbours_Å": {"Au–Al": 2.7, "Au–Au": 3.02, "Ba–Au": 3.34, "Ba–Al": 3.38}, "neighbours": {"Ba1": "3 Au (2 at 3.34 and 1 at 3.47 Å), 4 Al at 3.57 Å and 6 Ba (4 at 4.33 and 2 at 4.36 Å)", "Ba2": "2 Al at 3.38 Å, 5 Au (1 at 3.41 and 4 at 3.59 Å) and 6 Ba (4 at 4.31 and 2 at 4.36 Å)", "Ba3": "7 Au (4 at 3.44, 2 at 3.45 and 1 at 3.94 Å) and 6 Ba (2 at 4.07 and 4 at 4.31 Å)", "Ba4": "6 Au (4 at 3.45 and 2 at 3.47 Å), 1 Al at 3.90 Å and 6 Ba (2 at 4.07 and 4 at 4.33 Å)", "Au1 and Au2": "2 Au at 3.02 Å (106° apart) and 7 Ba at 3.41 to 3.47 Å", "Au3": "2 Al at 2.70 Å (128° apart) and 7 Ba (2 at 3.34, 4 at 3.59 and 1 at 3.94 Å)", "Al": "2 Au at 2.70 Å (128° apart) and 7 Ba (2 at 3.38, 4 at 3.57 and 1 at 3.90 Å)"}, "lowest_mixture_of_other_formulas": [{"formula": "Ba3Au2", "space_group": "R-3", "share_of_atoms": 0.625, "formation_energy_eV_per_atom": -0.657, "structure_is_from": "the Materials Project"}, {"formula": "BaAuAl", "space_group": "P2_13", "share_of_atoms": 0.375, "formation_energy_eV_per_atom": -0.702, "structure_is_from": "OQMD"}], "energy_above_that_mixture_meV_per_atom": 57}, "notes_on_the_results": {"notes": ["No lower state came from starting with parallel or opposed spins."]}, "run_times": {"relaxation_and_ground_state": ["The learned potential PET-MAD, first guess at the structure, which DFT may not use (8 atoms): 13 s on 4 vCPUs (AMD EPYC).", "r²SCAN single point, 12 runs (8 atoms): from 15 s (120 k-points, light settings) to 32 s (120 k-points, spin-polarised, light settings) on 4 vCPUs (AMD EPYC), summing to 5.3 min.", "r²SCAN relaxation, 2 runs (8 atoms): 17 s (336 k-points, 4 steps) and 19 s (128 k-points, 5 steps) on 16 vCPUs (AMD EPYC).", "r²SCAN single point with band energies (8 atoms, 168 k-points, bands at 158 k-points): 13 s on 16 vCPUs (AMD EPYC).", "r²SCAN single point with density of states (8 atoms, 72 k-points, 576-point k-mesh for the density of states): 13 s on 16 vCPUs (AMD EPYC).", "r²SCAN+SOC single point with density of states (8 atoms, 72 k-points, 576-point k-mesh for the density of states): 48 s on 16 vCPUs (AMD EPYC).", "Together these used 51 vCPU-minutes."]}}